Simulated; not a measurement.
{"formula": "Sn(SCN)2", "space_group": "P-1", "property": "lattice thermal conductivity", "of": {"temperature_K": 300}, "method": {"name": "the phonons' Boltzmann equation with three-phonon, four-phonon and isotope scattering, and wave-like tunnelling between branches, on forces from r²SCAN+rVV10", "program": "The DFT code, phono3py 4.13 and FourPhonon 1.3, with our own scripts for the force constants", "known_error": "In our tests near 300 K, some in PBEsol, crystals that were too anharmonic for this method or had imaginary modes came out at 0.3 to 4 times the measured value."}, "notes": ["An element's sites are numbered in the order in which the structure lists them.", "Wavevectors q are in the reciprocal axes of the conventional cell.", "The values leave out spin–orbit coupling.", "The remaining notes are on the crystal's structure and ground state.", "The gap in r²SCAN+rVV10 is typically 20 to 30% too narrow, by our tests."], "caution": "Some of these results are doubtful; see the notes after them.", "values": {"conductivity_W_per_m_K": null}, "structure": {"cell": {"a": 4.824, "b": 5.678, "c": 10.234, "alpha": 100.25, "beta": 96.84, "gamma": 93.66}, "sites": [["Sn", "2i", 0.1782, 0.1993, 0.2446], ["C", "2i", 0.1845, 0.3991, 0.8719], ["C", "2i", 0.2027, 0.748, 0.4999], ["N", "2i", 0.0809, 0.7737, 0.5935], ["N", "2i", 0.1402, 0.5904, 0.8498], ["S", "2i", 0.2619, 0.1399, 0.9038], ["S", "2i", 0.3826, 0.7175, 0.3753]], "relaxed_in": "r²SCAN+rVV10", "starting_structure": "a measured one from the Crystallography Open Database"}, "ground_state": {"method": "r²SCAN+rVV10", "program": "dft", "energy_above_hull_meV_per_atom": 360, "magnetic_order": "none"}, "notes_on_the_results": {"notes": ["The conductivity isn't settled, since the calculation gives its phonons a mean width of 39.4% of their frequencies, counting none as over 100%, which is too wide for the method, whose limit is 8%. That width may be the method's error, since the crystal has stiff bonds, with phonons up to 2173 cm⁻¹, and where such bonds swing, as in a molecular ion, this method can overstate four-phonon scattering. Without four-phonon scattering, whose calculated rates are unsure once they are so high, the mean width would be 6.2%. The fitted force constants give no imaginary phonon.", "Much of the heat would pass by tunnelling between modes, which this method overestimates in a crystal of weakly bound layers, chains or molecules. The solution itself came to 0.62 W/(m K), as a mean over directions. That and the figures below may be far off, and count as no values. In our tests, crystals that were too anharmonic mostly came out at 0.4 to 0.9 times their measured conductivities, but CuI at 4 times. The force constants were fitted to the forces in 142 randomly displaced supercells, with Born charges found by perturbation theory with r²SCAN.", "By direction, the solution came to 0.42 W/(m K) along a, 0.81 along b and 0.71 along c, and its principal values are 0.26, 0.75 and 0.84. The lowest lies 26° from the normal to b and c. The lowest isn't settled, since much of it is tunnelling between modes, which this method overestimates across weakly bound layers or chains. The middle principal value, 0.75, may be too high, since 84% of it is tunnelling between modes, which this method overestimates across weakly bound chains or molecules.", "The heat capacity is 1.60 MJ/(m³ K). In displacements as large as classical thermal motion's, the cubic forces are 16% of the harmonic ones. The strongest bonds set that figure, which says little of a loosely held atom. Over all the modes, most of which carry little heat, the phonons' widths are on average 39.4% of their frequencies, and would be 6.2% without four-phonon scattering. Four-phonon collisions make 57% of the scattering of those that carry the heat.", "Half of the heat is carried by phonons below 28 cm⁻¹, and nine tenths below 159, in a spectrum that reaches 2173 and whose widest gap runs from 866 to 2090. Half is carried by free paths of over 2.6 nm, in modes that hold 0.63% of the heat capacity. Half is carried by phonons that are faster than 1.9 km/s, and half by those that live longer than 1.4 ps. These medians follow whichever modes still carry the heat, so more scattering can raise them.", "By frequency, in steps of 25 cm⁻¹ from zero, the shares of the heat are 41, 31, 7, 3, 3, 4, 4, 1, 1 and 2%, with 4% above 250. By branch, counted from the lowest at each wavevector, the first 6 carry 18, 23, 26, 6, 4 and 2%, and the other 36 together 21%.", "These are the 8 modes with the largest shares of the heat on this mesh of 605 wavevectors, each with its number of equivalent wavevectors, its frequency, speed and lifetime, and their joint share: branch 3 at q = (0, 1/11, 0), ×2, 23 cm⁻¹, 4.0 km/s, 5.3 ps, 4.6%; branch 3 at q = (1/11, 0, 0), ×2, 15 cm⁻¹, 2.8 km/s, 7.5 ps, 4.0%; branch 2 at q = (1/11, 0, 0), ×2, 12 cm⁻¹, 2.3 km/s, 9.0 ps, 3.2%; branch 1 at q = (0, 0, 1/5), ×2, 8 cm⁻¹, 2.8 km/s, 4.7 ps, 2.7%; branch 3 at q = (0, 0, 1/5), ×2, 20 cm⁻¹, 3.0 km/s, 3.7 ps, 2.3%; branch 3 at q = (1/11, 1/11, 0), ×2, 28 cm⁻¹, 3.3 km/s, 3.9 ps, 2.2%; branch 3 at q = (0, 1/11, −1/5), ×2, 27 cm⁻¹, 3.8 km/s, 2.0 ps, 1.9%; branch 1 at q = (0, 1/11, 0), ×2, 8 cm⁻¹, 2.0 km/s, 7.0 ps, 1.5%. The modes nearest Γ also stand for the longer waves that the mesh misses, so their shares, and those of the lowest frequencies, depend on the mesh. The four-phonon rates are sampled at random, so the lifetime and share of a mode that is scattered mostly that way can be far off.", "It would be 50% higher without four-phonon scattering, the same with one isotope of each element, and the same by relaxation times, which treat every collision as resisting the flow. Tunnelling between modes gives 77% of it, or 0.47 W/(m K), which is left out of the shares of the heat above. Our own correction for the longest sound waves, which phono3py's mesh samples poorly, gives 4% of the conductivity. In grains of 100 nm, whose walls scatter every phonon, it is 0.61 W/(m K), or 98% as much. That includes 0.47 W/(m K) of tunnelling, which was calculated again with the walls' scattering added to the modes' widths. Of the heat in those grains, tunnelling aside, half is carried below 29 cm⁻¹ and nine tenths below 163, and the lowest three branches carry 64%. Tunnelling isn't calculated again for the mean values without four-phonon scattering and with one isotope of each element, but is held at 0.47 W/(m K).", "By the fitted force constants, the lowest optical mode at Γ is 41 cm⁻¹, moving the atoms mostly along b, with 83% of its kinetic energy on Sn; and the lowest mode of the waves that double the cell, at q = (0, 0, 1/2), is 22 cm⁻¹, with 63% of its kinetic energy on Sn and 21% on S (19% on S1). Under 40 cm⁻¹ the fit can be off by tens of cm⁻¹, and can hide a weak instability. A mode can be low because its atoms are heavy, so these shares needn't show which atom is held most loosely.", "At 300 K its phonons are strongly damped. Heat then also shifts their frequencies, which is left out, and can change the value by a third or more. The widths and the four-phonon share may be too high, and the conductivity too low, since the crystal has stiff bonds, with phonons up to 2173 cm⁻¹, and where such bonds swing, as in a molecular ion, this method can overstate four-phonon scattering.", "A separate calculation of its harmonic spectrum, by frozen waves, found no imaginary mode at its own wavevectors."]}, "run_times": {"this_property": ["Drawing of randomly displaced supercells: 2 s on 4 vCPUs (AMD EPYC).", "r²SCAN+rVV10 single point, 144 runs: from 5 s (70 atoms, 2 k-points) to 15 s (70 atoms, 6 k-points) on 16 vCPUs (AMD EPYC), summing to 23 min.", "r²SCAN+rVV10 single point, 2 runs (56 atoms, 2 k-points): 12 to 13 s each on 4 vCPUs (AMD EPYC).", "r²SCAN DFPT permittivity and Born charges with their ground state (14 atoms, 60 k-points, further k-points of its own for the field's response): 19 s on 16 vCPUs (AMD EPYC).", "phono3py and FourPhonon, phonon Boltzmann transport with three-phonon scattering and randomly sampled four-phonon processes, after a fit of force constants to given forces (14 atoms, 605 three-phonon q-points): 14 min on 16 vCPUs (AMD EPYC).", "Together these used 10 vCPU-hours."]}}